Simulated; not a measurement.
{"formula": "Bi3O2(AsO4)2", "space_group": "P-1", "property": "effective masses", "method": {"name": "r²SCAN without spin–orbit coupling or phonons, as the bare bands' conductivity masses, averaged over each edge's carriers at 300 K", "program": "The DFT code and BoltzTraP2 26.3.1"}, "notes": ["A carrier's mass is the harmonic mean over directions.", "The distance to the next band is the least at one k-point, among the states within 0.1 eV of the edge.", "The moments are held in their order, which a real crystal may have lost at 300 K. Another order, even of nearly the same energy, can halve or double a heavy mass.", "The remaining notes are on the crystal's structure and ground state.", "r²SCAN can choose the wrong magnetic order, or give one to a crystal that really has none."], "caution": "Some of these results are doubtful; see the notes after them.", "values": {"electron_mass_mₑ": 3.9, "electron_masses_by_direction_mₑ": {"at 6° from b": 2.1, "at 7° from the normal to the bc plane": 4.8, "at 13° from the normal to the ab plane": 12}, "electron_density_of_states_mass_mₑ": 3.9, "effective_density_of_conduction_states_at_300_K_per_cm3": 1.9e+20, "distance_to_the_next_conduction_band_of_its_spin_eV": 0.09, "hole_mass_mₑ": 12, "hole_masses_by_direction_mₑ": {"at 19° from b": 7.9, "at 16° from the normal to the ab plane": 16, "at 19° from the normal to the bc plane": 17}, "hole_density_of_states_mass_mₑ": 10, "effective_density_of_valence_states_at_300_K_per_cm3": 8.2e+20, "distance_to_the_next_valence_band_of_its_spin_eV": 0.0}, "structure": {"cell": {"a": 6.956, "b": 7.224, "c": 9.451, "alpha": 111.63, "beta": 106.48, "gamma": 90.97}, "sites": [["Bi", "2i", 0.1997, 0.333, 0.4008], ["Bi", "2i", 0.2274, 0.1131, 0.9847], ["Bi", "2i", 0.2722, 0.7292, 0.1932], ["As", "2i", 0.237, 0.4647, 0.7938], ["As", "2i", 0.3111, 0.8663, 0.5999], ["O", "2i", 0.0601, 0.4785, 0.6328], ["O", "2i", 0.0977, 0.9432, 0.1076], ["O", "2i", 0.1155, 0.3435, 0.873], ["O", "2i", 0.1223, 0.8939, 0.6803], ["O", "2i", 0.2147, 0.385, 0.1884], ["O", "2i", 0.2626, 0.9273, 0.4372], ["O", "2i", 0.3546, 0.6827, 0.9477], ["O", "2i", 0.3819, 0.6335, 0.5418], ["O", "2i", 0.3963, 0.33, 0.7056], ["O", "2i", 0.4786, 0.0041, 0.2458]], "relaxed_in": "r²SCAN", "starting_structure": "a calculated one from the Alexandria database"}, "ground_state": {"method": "r²SCAN", "program": "dft", "energy_above_hull_meV_per_atom": 59, "magnetic_order": "antiferromagnetic"}, "notes_on_the_results": {"notes": ["The gap of these bands, 0.31 eV, is well under HSE06's, 0.96, so their edges may be other states than the real ones, or have other shapes.", "The magnetic cell is twice as large as the crystal's primitive cell. That folds the bands, so the next band can be the same one, brought from another wavevector.", "The remaining notes are on the crystal's structure and ground state.", "The ground state's band edges weren't searched for again with spin–orbit coupling, so its gap with that may be too wide.", "In r²SCAN, a gap as narrow as this crystal's is often half the real one, or less.", "By the formula's charges, its Bi has a partly filled s shell, so in the real crystal those ions may split into two valences, and have no moments. In our tests the lowest forms of BaBiO₃, SrBiO₃ and BiO₂ had two Bi sites and no moments."], "on_the_method": {"known_error": "We have no test on magnets or on bands as narrow as its electrons' and holes', whose masses depend strongly on the functional, and whose real carriers often hop as small polarons."}}, "run_times": {"this_property": ["r²SCAN single point with band energies, 9 runs (60 atoms, 60 k-points, spin-polarised): from 57 s (bands at 1 k-point) to 9.2 min (bands at 160 k-points) on 16 vCPUs (Intel Xeon), summing to 47 min.", "BoltzTraP2, band interpolation and Boltzmann transport (60 atoms, 20 bands, 365 irreducible k-points): 7 s on 4 vCPUs (AMD EPYC).", "Together these used 13 vCPU-hours."]}}